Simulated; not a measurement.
{"material": "amorphous Ga₂O₃ on 4H-SiC", "family": "amorphous insulators on GaN and silicon carbide", "design": {"channel": "4H-SiC", "host": "Ga", "guest": null, "share": 0.1, "nitrogen": 0}, "what": "one cell of amorphous Ga₂O₃", "formula": "Ga50O75", "method": "Quenched from the melt with the learned potential PET-MAD, which also gave the vibrations, and relaxed with its cell in r²SCAN (our DFT code). The gap with vibrations is from one snapshot, so its difference from the gap at rest is noisy. A gap is at Γ. It passes over one filled level for every 20 anions, and up to as many empty ones that are spread over fewer than ten atoms. The optical permittivity is from r²SCAN in VASP.", "check_against_measurements": {"summary": "Barriers for holes were compared with 18 photoemission values from three groups, mostly of simple oxides on GaN. A change of insulator within one group's values was 0.63 eV off, against 1.03 eV for predicting no change, but among the metal oxides alone it was hardly better than predicting no change. Barriers for electrons failed the same check (1.6 eV off, no better than no change), and oxynitrides, the interface's own dipole and the other properties are unchecked.", "properties": {"barrier for holes": {"bar": "missed, with an error in a change of 0.63 eV, where 0.5 was allowed and predicting no change gives 1.03", "least_change_taken_as_resolved": "0.65 eV"}}, "failed": {"barrier for electrons": "an error in a change of 1.63 eV, against a bar of 0.50 and 1.60 for predicting no change"}}, "known_limit": "Against 12 measured cases on GaN and SiC, ten of this method's conduction edges were within about 0.8 eV, as often high as low. MgO's was about 3 eV too low, and that of an oxide of Al and Ti 1.5 eV too high. So a change in the barrier for electrons between insulators was no better than predicting none.", "caveats": ["By our own rule, a cell is partly crystallised if its cations' strongest Bragg peak is over half a perfect crystal's. Glassy ones have 0.15 to 0.4 of it, and some lie between.", "The hybrid's gaps of these glasses can miss those of real films by about 2 eV either way. Silica's is 9.9 eV against a measured 8.9 (Afanas'ev and Stesmans, 2000), and MgO's barriers on GaN are 2.3 eV for holes and 0.1 for electrons, against a measured 1.2 and 2.8 (Supardan and colleagues, 2019)."], "quench_ps": 15.3, "partly_crystallised": false, "density_g_cm3": 5.194, "optical_permittivity_zz": 3.503, "gap_ev": {"r2scan": 2.561, "hse06": 3.707, "dielectric_dependent_pbe0": 4.799, "dielectric_dependent_pbe0_with_vibrations": 4.644}, "cations": {"Ga": {"anions_around": 4.56, "median_bond_angstrom": 1.89}}, "largest_force_left_ev_angstrom": 0.036, "structure_from_learned_potential": {"lattice_angstrom": [[11.429, 0.0, 0.0], [0.0, 11.429, 0.0], [0.0, 0.0, 11.429]], "sites_fractional": [["Ga", 0.4637, 0.7127, 0.9827], ["O", 0.3815, 0.3794, 0.695], ["O", 0.6426, 0.1076, 0.4826], ["O", 0.1326, 0.9288, 0.1805], ["O", 0.2956, 0.8648, 0.292], ["O", 0.2339, 0.7097, 0.0836], ["O", 0.0607, 0.2298, 0.2218], ["Ga", 0.7862, 0.7903, 0.3386], ["O", 0.4799, 0.0155, 0.279], ["O", 0.6665, 0.2452, 0.7886], ["O", 0.1729, 0.006, 0.7317], ["O", 0.4927, 0.3247, 0.2411], ["O", 0.9609, 0.005, 0.8449], ["O", 0.5267, 0.9295, 0.8219], ["Ga", 0.9509, 0.7528, 0.1427], ["O", 0.1264, 0.0412, 0.3852], ["Ga", 0.0725, 0.5586, 0.665], ["Ga", 0.2808, 0.1362, 0.999], ["Ga", 0.6381, 0.5139, 0.9842], ["Ga", 0.7355, 0.3652, 0.7144], ["O", 0.3148, 0.1628, 0.2531], ["Ga", 0.0113, 0.1526, 0.3564], ["Ga", 0.8578, 0.5943, 0.8448], ["Ga", 0.2342, 0.7764, 0.5811], ["Ga", 0.4801, 0.1624, 0.1962], ["Ga", 0.6885, 0.2367, 0.9524], ["Ga", 0.9112, 0.4944, 0.1234], ["O", 0.2241, 0.623, 0.6385], ["O", 0.264, 0.2829, 0.0674], ["Ga", 0.7613, 0.5115, 0.359], ["Ga", 0.9051, 0.9956, 0.6929], ["Ga", 0.6141, 0.0834, 0.7687], ["O", 0.6383, 0.0871, 0.929], ["O", 0.9951, 0.0854, 0.5934], ["Ga", 0.5153, 0.5895, 0.213], ["Ga", 0.4165, 0.3608, 0.3757], ["Ga", 0.6955, 0.963, 0.5359], ["O", 0.7736, 0.645, 0.7003], ["O", 0.9655, 0.8681, 0.0347], ["O", 0.8069, 0.8575, 0.4974], ["Ga", 0.7317, 0.7813, 0.0193], ["O", 0.6415, 0.4465, 0.6085], ["Ga", 0.0271, 0.0052, 0.0825], ["O", 0.6497, 0.9126, 0.075], ["Ga", 0.2715, 0.8671, 0.1071], ["O", 0.8227, 0.28, 0.5973], ["Ga", 0.5635, 0.8906, 0.2149], ["O", 0.629, 0.3561, 0.0407], ["O", 0.498, 0.6694, 0.6753], ["O", 0.5436, 0.9214, 0.5694], ["Ga", 0.1769, 0.3277, 0.5097], ["Ga", 0.3777, 0.5885, 0.588], ["O", 0.3346, 0.0261, 0.4939], ["Ga", 0.8592, 0.7335, 0.5944], ["Ga", 0.5269, 0.9796, 0.982], ["O", 0.2552, 0.3608, 0.3748], ["O", 0.8502, 0.2301, 0.9661], ["O", 0.444, 0.4845, 0.4846], ["O", 0.9005, 0.0815, 0.1521], ["Ga", 0.0955, 0.1088, 0.8336], ["O", 0.4914, 0.5671, 0.0568], ["O", 0.0226, 0.6151, 0.1129], ["Ga", 0.2115, 0.2923, 0.2247], ["Ga", 0.9824, 0.2547, 0.6162], ["O", 0.9142, 0.5273, 0.2996], ["O", 0.0178, 0.2401, 0.7755], ["O", 0.79, 0.7382, 0.1687], ["O", 0.7428, 0.0177, 0.6841], ["Ga", 0.1181, 0.8694, 0.3411], ["Ga", 0.5021, 0.3687, 0.5949], ["O", 0.4399, 0.8496, 0.0822], ["O", 0.6545, 0.1705, 0.1933], ["O", 0.5371, 0.7439, 0.2836], ["O", 0.8052, 0.537, 0.9992], ["O", 0.0157, 0.3789, 0.016], ["Ga", 0.7528, 0.2275, 0.4618], ["O", 0.9347, 0.8364, 0.6958], ["O", 0.7658, 0.655, 0.4301], ["Ga", 0.2048, 0.6639, 0.9221], ["O", 0.3624, 0.5962, 0.2698], ["Ga", 0.6273, 0.584, 0.7083], ["O", 0.6531, 0.5133, 0.2334], ["O", 0.2212, 0.5104, 0.9052], ["Ga", 0.2534, 0.8932, 0.8264], ["O", 0.0978, 0.1225, 0.0008], ["O", 0.8426, 0.7492, 0.9061], ["O", 0.222, 0.2001, 0.5981], ["Ga", 0.9374, 0.2419, 0.1094], ["O", 0.4686, 0.2531, 0.4866], ["Ga", 0.4835, 0.837, 0.6944], ["O", 0.7101, 0.3567, 0.3775], ["O", 0.8374, 0.3545, 0.1731], ["Ga", 0.3331, 0.2271, 0.7182], ["O", 0.6187, 0.6985, 0.9401], ["O", 0.4378, 0.1054, 0.0475], ["Ga", 0.7669, 0.0663, 0.243], ["O", 0.3648, 0.7259, 0.4973], ["O", 0.1289, 0.7936, 0.8622], ["O", 0.9592, 0.7951, 0.3107], ["O", 0.7049, 0.9283, 0.3026], ["O", 0.8502, 0.1308, 0.3714], ["O", 0.2537, 0.1896, 0.849], ["O", 0.1798, 0.4517, 0.1735], ["O", 0.0126, 0.6072, 0.8016], ["Ga", 0.2014, 0.6043, 0.2033], ["Ga", 0.9981, 0.6367, 0.3811], ["O", 0.2678, 0.9665, 0.9726], ["Ga", 0.3839, 0.739, 0.3444], ["Ga", 0.9399, 0.3321, 0.8797], ["O", 0.6328, 0.4817, 0.828], ["Ga", 0.972, 0.8377, 0.8622], ["O", 0.3477, 0.7385, 0.8797], ["O", 0.0323, 0.2726, 0.4593], ["O", 0.9857, 0.639, 0.5419], ["Ga", 0.1803, 0.4101, 0.0144], ["O", 0.1476, 0.6814, 0.3367], ["O", 0.4728, 0.1346, 0.6912], ["Ga", 0.6671, 0.3411, 0.2051], ["Ga", 0.4801, 0.0878, 0.5337], ["Ga", 0.318, 0.0264, 0.3359], ["O", 0.1329, 0.8696, 0.5094], ["O", 0.8634, 0.4324, 0.7841], ["Ga", 0.1641, 0.0378, 0.5642], ["O", 0.3253, 0.8553, 0.6866], ["O", 0.0892, 0.4082, 0.6184]]}, "structure_after_r2scan": {"lattice_angstrom": [[11.234, 0.035, 0.128], [0.035, 11.385, -0.109], [0.128, -0.109, 11.716]], "sites_fractional": [["Ga", 0.4663, 0.7146, 0.997], ["O", 0.3772, 0.3779, 0.7053], ["O", 0.6427, 0.1124, 0.4883], ["O", 0.1042, 0.8899, 0.1581], ["O", 0.2864, 0.8705, 0.2822], ["O", 0.2575, 0.7017, 0.0828], ["O", 0.0591, 0.2419, 0.2237], ["Ga", 0.782, 0.7911, 0.3361], ["O", 0.4751, 0.0192, 0.2815], ["O", 0.6649, 0.2519, 0.7934], ["O", 0.1798, 0.0022, 0.74], ["O", 0.4924, 0.3291, 0.2434], ["O", 0.9655, 0.982, 0.8451], ["O", 0.5245, 0.9327, 0.824], ["Ga", 0.9654, 0.7631, 0.1539], ["O", 0.1259, 0.0339, 0.3532], ["Ga", 0.0672, 0.5596, 0.6554], ["Ga", 0.2807, 0.132, 0.9995], ["Ga", 0.6463, 0.5258, 0.9964], ["Ga", 0.7453, 0.3566, 0.7099], ["O", 0.3138, 0.1712, 0.2602], ["Ga", 0.0126, 0.1524, 0.3461], ["Ga", 0.8364, 0.5883, 0.8375], ["Ga", 0.231, 0.7811, 0.5777], ["Ga", 0.4777, 0.1641, 0.1986], ["Ga", 0.6894, 0.2414, 0.9521], ["Ga", 0.9177, 0.4988, 0.1224], ["O", 0.2213, 0.6251, 0.6261], ["O", 0.2637, 0.2766, 0.07], ["Ga", 0.7637, 0.5121, 0.3519], ["Ga", 0.9066, 0.9891, 0.6989], ["Ga", 0.6109, 0.0867, 0.7715], ["O", 0.6372, 0.0919, 0.9269], ["O", 0.0014, 0.077, 0.6009], ["Ga", 0.5138, 0.5903, 0.209], ["Ga", 0.4179, 0.3639, 0.3785], ["Ga", 0.6964, 0.9697, 0.541], ["O", 0.7722, 0.6415, 0.6808], ["O", 0.9166, 0.8641, 0.0426], ["O", 0.8002, 0.8586, 0.4928], ["Ga", 0.7569, 0.7965, 0.03], ["O", 0.6361, 0.4359, 0.6228], ["Ga", 0.0065, 0.9925, 0.0651], ["O", 0.6562, 0.9258, 0.0808], ["Ga", 0.2671, 0.8652, 0.1055], ["O", 0.8271, 0.2746, 0.5926], ["Ga", 0.5627, 0.8955, 0.2131], ["O", 0.6305, 0.3633, 0.0397], ["O", 0.4987, 0.6723, 0.6686], ["O", 0.5415, 0.9274, 0.5754], ["Ga", 0.1807, 0.3243, 0.5117], ["Ga", 0.381, 0.6019, 0.5761], ["O", 0.3287, 0.0289, 0.4927], ["Ga", 0.8532, 0.73, 0.5781], ["Ga", 0.5326, 0.9807, 0.9855], ["O", 0.2533, 0.3685, 0.3792], ["O", 0.8524, 0.2298, 0.9671], ["O", 0.4462, 0.4828, 0.4914], ["O", 0.9017, 0.0854, 0.1537], ["Ga", 0.0901, 0.101, 0.8394], ["O", 0.4822, 0.5617, 0.058], ["O", 0.0352, 0.621, 0.1203], ["Ga", 0.213, 0.299, 0.2272], ["Ga", 0.9883, 0.2459, 0.619], ["O", 0.921, 0.5245, 0.2958], ["O", 0.0135, 0.2305, 0.7777], ["O", 0.798, 0.7333, 0.1794], ["O", 0.744, 0.0209, 0.6869], ["Ga", 0.1138, 0.8685, 0.3406], ["Ga", 0.4928, 0.3649, 0.5991], ["O", 0.4405, 0.8585, 0.083], ["O", 0.6531, 0.1736, 0.1926], ["O", 0.5318, 0.7482, 0.2751], ["O", 0.8186, 0.5356, 0.0011], ["O", 0.0205, 0.3774, 0.0158], ["Ga", 0.7537, 0.2315, 0.4578], ["O", 0.9386, 0.8314, 0.6761], ["O", 0.7649, 0.655, 0.4258], ["Ga", 0.2202, 0.6587, 0.9271], ["O", 0.3622, 0.5939, 0.275], ["Ga", 0.6259, 0.5822, 0.7015], ["O", 0.6545, 0.5151, 0.2308], ["O", 0.214, 0.5052, 0.9039], ["Ga", 0.2554, 0.8862, 0.8318], ["O", 0.0871, 0.1156, 0.0028], ["O", 0.8292, 0.7478, 0.8872], ["O", 0.2205, 0.2004, 0.6076], ["Ga", 0.9421, 0.2424, 0.107], ["O", 0.4606, 0.2535, 0.4875], ["Ga", 0.4849, 0.8406, 0.6971], ["O", 0.7096, 0.3601, 0.3776], ["O", 0.8386, 0.3575, 0.1703], ["Ga", 0.328, 0.228, 0.7276], ["O", 0.6289, 0.7023, 0.9902], ["O", 0.4367, 0.1046, 0.053], ["Ga", 0.7647, 0.0674, 0.241], ["O", 0.3655, 0.7369, 0.4894], ["O", 0.1312, 0.7861, 0.8775], ["O", 0.9595, 0.7953, 0.3218], ["O", 0.7031, 0.9314, 0.3014], ["O", 0.8497, 0.1318, 0.3674], ["O", 0.2493, 0.1882, 0.8564], ["O", 0.1881, 0.4521, 0.1705], ["O", 0.9972, 0.6223, 0.7839], ["Ga", 0.2032, 0.6057, 0.2004], ["Ga", 0.0009, 0.6359, 0.3767], ["O", 0.265, 0.9638, 0.9749], ["Ga", 0.376, 0.7439, 0.3377], ["Ga", 0.9428, 0.3325, 0.8825], ["O", 0.6632, 0.5202, 0.8379], ["Ga", 0.9738, 0.7986, 0.8295], ["O", 0.3611, 0.7371, 0.8825], ["O", 0.0414, 0.2556, 0.4635], ["O", 0.9868, 0.6347, 0.5323], ["Ga", 0.1876, 0.4056, 0.0154], ["O", 0.1526, 0.6855, 0.3345], ["O", 0.4715, 0.1377, 0.6917], ["Ga", 0.6676, 0.3437, 0.2008], ["Ga", 0.4762, 0.0903, 0.5357], ["Ga", 0.3083, 0.0327, 0.3374], ["O", 0.1364, 0.8804, 0.5075], ["O", 0.8709, 0.4269, 0.7812], ["Ga", 0.1703, 0.036, 0.5806], ["O", 0.323, 0.8449, 0.6906], ["O", 0.0853, 0.4046, 0.6187]]}, "run_times": ["r²SCAN and HSE06 on the channel's crystal in our DFT code (8 atoms): 8 s on 16 vCPUs (Intel Xeon).", "melt, quench and vibrations of the glass with PET-MAD, 6 runs (125 atoms): 2,142 to 2,286 s each on 4 vCPUs (AMD EPYC).", "r²SCAN relaxation of the glass in our DFT code, 6 runs (125 atoms): 135 to 645 s each on 16 vCPUs (AMD EPYC, Intel Xeon).", "levels of the glass in our DFT code, once with HSE06 and twice with dielectric-dependent PBE0, 6 runs (125 atoms): 434 to 827 s each on 16 vCPUs (AMD EPYC).", "melt and quench of the insulator on the channel with PET-MAD, 10 runs (295 atoms): 834 to 2,271 s each on 16 vCPUs (AMD EPYC, Intel Xeon).", "r²SCAN relaxation of the stack in our DFT code, 10 runs (391 atoms): 189 to 667 s each on 16 vCPUs (AMD EPYC, Intel Xeon)."]}